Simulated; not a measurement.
{"formula": "C4H4Cl6Ga2N2", "space_group": "P2_1/c", "property": "band gap", "method": {"name": "HSE06, without phonons or spin–orbit coupling, but for the values that name the coupling", "program": "dft", "known_error": "In our tests on crystals of molecules or rare-gas atoms, HSE06's gap was 2 to 4.6 eV narrower than our G₀W₀'s and 3.8 narrower than one measured band gap, though 0.3 above one edge of absorption."}, "notes": ["HSE06's band edges were sought on its k-mesh, at points where the ground state's bands lie at or near their edges, and where its own levels pointed to a narrower gap. So a place that symmetry doesn't fix is usually taken from those bands, and is only rough.", "Coordinates of k are in the reciprocal axes of the conventional cell."], "values": {"band_gap_eV": 4.05, "gap_type": "indirect", "valence_top_at": "Γ", "conduction_bottom_at": "near k = (0, 0, 0.4)", "least_direct_gap_eV": 4.09, "least_direct_gap_at": "Γ", "band_gap_with_spin_orbit_eV": 4.04}, "structure": {"cell": {"a": 6.642, "b": 15.238, "c": 7.24, "beta": 118.69}, "sites": [["Ga", "4e", 0.247, 0.1295, 0.2817], ["C", "4e", 0.0594, 0.0834, 0.5646], ["C", "4e", 0.0463, 0.5313, 0.8507], ["N", "4e", 0.1037, 0.0515, 0.416], ["H", "4e", 0.1082, 0.1506, 0.6154], ["H", "4e", 0.0871, 0.5563, 0.7326], ["Cl", "4e", 0.0548, 0.6852, 0.4761], ["Cl", "4e", 0.4166, 0.036, 0.1787], ["Cl", "4e", 0.4645, 0.2157, 0.5308]], "relaxed_in": "r²SCAN+rVV10", "starting_structure": "a measured one from the Crystallography Open Database"}, "ground_state": {"method": "r²SCAN+rVV10", "program": "dft", "energy_above_hull_meV_per_atom": 150, "band_gap_eV": 3.02, "magnetic_order": "none"}, "notes_on_the_results": {"notes": ["The gap with spin–orbit coupling is HSE06's, less the 0.01 eV that the coupling takes from the gap in r²SCAN on this structure."]}, "run_times": {"this_property": ["HSE06 single point with band energies (36 atoms, 10 k-points, bands at 7 k-points): 23 s on 16 vCPUs (AMD EPYC).", "r²SCAN single point (36 atoms, 16 k-points): 25 s on 4 vCPUs (Intel Xeon).", "r²SCAN single point (36 atoms, 60 k-points): 14 s on 16 vCPUs (AMD EPYC).", "r²SCAN single point with band energies, 2 runs (36 atoms, 16 k-points): 19 s (bands at 20 k-points) and 50 s (bands at 55 k-points) on 16 vCPUs (Intel Xeon).", "r²SCAN+SOC single point with band energies (36 atoms, 16 k-points, with a search for the band edges over many further k-points): 43 s on 16 vCPUs (Intel Xeon).", "Together these used 41 vCPU-minutes.", "Of these, the runs added for a study of the band edges with spin–orbit coupling (methods run: r²SCAN, r²SCAN+SOC) used 35 vCPU-minutes.", "A calculation may also rest on runs that weren't added for it."]}}